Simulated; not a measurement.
{"formula": "Sc3RhZn2", "space_group": "Cmmm", "property": "optical response and colour of a metal", "method": {"name": "r²SCAN", "program": "dft", "known_error": "In our tests on 21 metals, its reflectance near 633 nm missed the measured one by 4 percentage points in the median, but by 19 to 28 in copper, TiN and AuAl₂, and in an earlier test by 38 in VN."}, "notes": ["The spectrum is that of independent particles, without local fields or spin–orbit coupling. The free electrons' damping isn't calculated, but taken as 0.1 eV. The transitions between bands are smeared by 0.1 eV, and their lifetimes, which would smooth peaks and dips, are left out.", "A reflectance is a flat surface's at normal incidence, and the colour is that of its mirror reflection in daylight. They and ε are means over polarisations. The film is free-standing and has that mean ε, and the sunlight is AM1.5G. The sphere is far smaller than the wavelength, and a value for a range is a mean over photon energy.", "The lowest plasmon is taken as the first energy at which ε₁ rises through zero with an ε₂ under 2, or under 5 if that zero is sharp. The strongest peak of energy loss can lie far higher. Over 8 eV ε₁ often grazes zero, so the plasmon can be many eV wide, and another zero could have counted. Its energy hasn't been tested against measurement."], "values": {"unscreened_plasma_energy_of_free_electrons_eV": 4.32, "least_unscreened_plasma_energy_over_polarisations_eV": 3.4, "polarisation_of_plasmon_and_onset": "along c", "lowest_plasmon_eV": 13.23, "interband_onset_eV": null, "reflectance_percent": {"450 nm": 43, "550 nm": 46, "633 nm": 49, "650 nm": 49}, "permittivity_at_633_nm": {"ε1": -0.99, "ε2": 14}, "interband_ε2": {"0.5 eV": 62, "0.75 eV": 32, "1 eV": 23, "1.25 eV": 17, "1.5 eV": 17, "2 eV": 13, "3 eV": 10, "5 eV": 9.5}, "plasmonic_quality_−ε1/ε2_at_633_nm": 0.07, "colour_CIELAB": {"L*": 74, "a*": 2, "b*": 4, "C*": 4}, "sunlight_absorbed_by_an_opaque_piece_percent": 44, "daylight_through_a_10_nm_film_percent": 34, "width_of_hyperbolic_range_eV": 0.0, "absorption_of_a_small_sphere_in_water_um2_per_um3": {"400 to 700 nm": 20, "700 to 1350 nm": 7.8}, "mean_interband_ε2_from_800_to_2500_nm": 27}, "structure": {"cell": {"a": 4.642, "b": 13.839, "c": 3.323}, "sites": [["Sc", "2a", 0, 0, 0], ["Sc", "4i", 0, 0.3403, 0], ["Rh", "2c", 0.5, 0, 0.5], ["Zn", "4j", 0, 0.1701, 0.5]], "relaxed_in": "r²SCAN", "starting_structure": "a calculated one from the Alexandria database"}, "ground_state": {"method": "r²SCAN", "program": "dft", "energy_above_hull_meV_per_atom": 11, "magnetic_order": "none"}, "notes_on_the_results": {"notes": ["The free electrons' plasma energy is 4.32 eV (4.1 along a, 3.4 along b and 5.3 along c). The plasmon is given for light polarised along c, where the crystal conducts best. That polarisation's ε₁ first rises through zero at 1.99 eV, but with an ε₂ of 11 that is too damped to count as a plasmon. The lowest zero that is sharp, or has little loss, is the plasmon at 13.23 eV.", "For light polarised along c, the ε₂ of the transitions between bands is already over 1 at 0.3 eV, the lowest energy that is looked at, so no onset is given. A clear window, in which it stays under 1 just above the plasmon, is looked for only where the plasmon lies under 5 eV.", "At 633 nm, depending on the polarisation, it reflects 48% along a, 53% along b and 44% along c, a contrast of 9 points.", "The absorption of a small sphere of it in water has no strong, clear peak between 0.5 and 5 eV, but rises to 55 μm² per μm³ by 5 eV. The sphere's plasmon needs ε₁ near −3.5 and a small ε₂.", "From 2.00 eV to 2.93 eV, ε₁ is negative for one polarisation and positive for another, and that is the widest of several such stretches. But to count as hyperbolic it has to be larger in size than ε₂ in both, and no such range is 0.05 eV wide. Within that stretch it comes nearest at 2.27 eV, where ε is −0.37 + 13i along a, −2.2 + 14i along b and 1.6 + 9.5i along c."]}, "run_times": {"this_property": ["r²SCAN single point with independent-particle optics (6 atoms, 560 k-points, 140-point k-mesh for the optics, 91 bands, k·p interpolation between the k-points): 60 s on 4 vCPUs (AMD EPYC)."]}}